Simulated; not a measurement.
{"formula": "Ba2SrRhO6", "space_group": "Fm-3m", "property": "electric field gradients and quadrupole couplings", "method": {"name": "r²SCAN", "program": "dft", "known_error": "In our tests on 74 crystals, none a known magnet or with a U, 83 quadrupole couplings lay typically 10% from the measured ones, but small ones can be far off, and in four salts with nearly degenerate d orbitals Fe's Mössbauer splittings were mostly 1.6 to 3 times too large."}, "notes": ["The gradients are for atoms at rest. Vzz is the tensor's principal value of largest size. A coupling is the size of eQVzz/h, for the isotope's tabulated quadrupole moment Q (Stone, IAEA, INDC(NDS)-0833, 2021).", "The gradients are those of the magnetic state, whose order, uneven filling of the orbitals or slight distortion can give a site a gradient or an asymmetry that the structure's symmetry forbids. Where it makes a site's atoms differ, the largest is given. An NQR line leaves out the hyperfine field of that order, which would split it.", "The remaining notes are on the crystal's structure and ground state.", "r²SCAN can choose the wrong magnetic order, or give one to a crystal that really has none."], "caution": "The crystal's structure or ground state is in some doubt; see the notes after the results.", "structure": {"cell": {"a": 8.545}, "sites": [["Ba", "8c", 0.25, 0.25, 0.25], ["Sr", "4a", 0, 0, 0], ["Rh", "4b", 0.5, 0.5, 0.5], ["O", "24e", 0.2759, 0, 0]], "relaxed_in": "r²SCAN", "starting_structure": "a calculated one from the Alexandria database"}, "values": {"sites": {"Ba": {"Vzz_1e21_V_per_m2": 0.39, "asymmetry": 0.0, "isotope": "137Ba", "quadrupole_coupling_size_MHz": 2.23, "highest_NQR_line_MHz": 1.11}, "Sr": {"Vzz_1e21_V_per_m2": 0.01, "asymmetry": 0.0, "isotope": "87Sr", "quadrupole_coupling_size_MHz": 0.073, "highest_NQR_line_MHz": 0.012}, "Rh": {"Vzz_1e21_V_per_m2": -0.059, "asymmetry": 0.0}, "O": {"Vzz_1e21_V_per_m2": 6.06, "asymmetry": 0.0, "Vzz_axis": "along ⟨100⟩ (towards a neighbouring Rh)", "isotope": "17O", "quadrupole_coupling_size_MHz": 3.75, "highest_NQR_line_MHz": 1.12}}}, "ground_state": {"method": "r²SCAN", "program": "dft", "energy_above_hull_meV_per_atom": 10, "magnetic_order": "antiferromagnetic"}, "notes_on_the_results": {"notes": ["Among the atoms of O, Vzz lies along 3 different directions.", "By Löwdin's projections, O's p orbital along the axis of Vzz holds 1.53 electrons, and the two across it 1.68 each on average. These counts move charge from anions to cations, so they compare only between sites with like neighbours, and to about 0.03 electron. In our tests an imbalance of under 0.2 electron followed the gradient poorly.", "The remaining notes are on the crystal's structure and ground state.", "The crystal lies 10 meV per atom above another structure of this formula, one from Alexandria in space group P2_1/c.", "Without a U, the gap in r²SCAN of a compound with moments on an open d shell can be several times too narrow.", "The ground state leaves out spin–orbit coupling, which is strong on Rh, and can change or remove the moments, and with them the order and any gap."]}, "run_times": {"this_property": ["r²SCAN single point with electric field gradients (20 atoms, 108 k-points, spin-polarised): 43 s on 4 vCPUs (AMD EPYC).", "r²SCAN single point (20 atoms, 108 k-points, spin-polarised): 49 s on 4 vCPUs (AMD EPYC).", "Together these used 6.1 vCPU-minutes."]}}